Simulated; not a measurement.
{"formula": "Ta2MoCo", "space_group": "P4/mmm", "property": "Bader charges", "method": {"name": "r²SCAN, with Bader's analysis of the density", "program": "our DFT code", "known_error": "In our tests on over 100 crystals, our DFT code's and VASP's mean charges of an element differed by 0.01 e in the median, and by about 0.3 e at most, in perchlorates, where our DFT code's match a calculation with all the electrons."}, "notes": ["A Bader charge is not an oxidation state: in a salt it's usually smaller, and in an alloy it also counts how the atoms share the space.", "Our own script averages the atoms' charges, and gives any maximum of the density on a bond between two like atoms of a non-metal or metalloid to those atoms.", "Electrons between the atoms, as in an electride, count as an atom's unless the density has a maximum there.", "The values leave out spin–orbit coupling.", "The remaining notes are on the crystal's structure and ground state.", "r²SCAN puts the magnetic metals Cr, Fe and Co too low in energy beside many of their compounds, so one that has been made can seem unstable, most of all where that element is among its competing phases.", "r²SCAN can give a metal moments that are too large, or that the real one lacks, and can choose the wrong order."], "values": {"mean_charges_e": {"Ta": 0.75, "Mo": -0.62, "Co": -0.87}, "mean_basin_volumes_Å3": {"Ta": 15.2, "Mo": 17.2, "Co": 15.0}}, "structure": {"cell": {"a": 3.186, "c": 6.157}, "sites": [["Ta", "2g", 0, 0, 0.2544], ["Mo", "1c", 0.5, 0.5, 0], ["Co", "1d", 0.5, 0.5, 0.5]], "relaxed_in": "r²SCAN", "starting_structure": "a calculated one from the Alexandria database"}, "ground_state": {"method": "r²SCAN", "program": "our DFT code", "energy_above_hull_meV_per_atom": 30, "magnetic_order": "ferromagnetic"}, "run_times": {"this_property": ["Our DFT code, r²SCAN single point with Bader charges (4 atoms, 3,600 k-points, spin-polarised): 1.7 min on 4 vCPUs (Intel Xeon)."]}}